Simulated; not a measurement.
{"formula": "RbZr2(PO4)3", "space_group": "R-3c", "property": "point defect", "of": {"defect": "C on O's site", "site": ["O", "36f", 0.0548, 0.2143, 0.2009]}, "method": {"name": "HSE06 supercell at one k-point, with the atoms held where r²SCAN left them after a search in PBEsol, and corrected for its size", "program": "VASP 6.6.1, with our DFT code for the band gap and the permittivities, and pydefect 0.10.1 for the correction"}, "notes": ["The remaining notes are on the crystal's structure and ground state.", "The gap in r²SCAN is typically 20 to 30% too narrow, by our tests."], "caution": "Some of these results are doubtful; see the notes after them.", "values": {"host_band_gap_eV": 6.33, "stable_charges": [4, 2, 0, -1, -2], "further_charges_may_be_stable": true, "transition_levels": [{"charges": "+4/+2", "above_valence_band_eV": 1.52, "below_conduction_band_eV": 4.81}, {"charges": "+2/0", "above_valence_band_eV": 2.55, "below_conduction_band_eV": 3.78}, {"charges": "0/-1", "above_valence_band_eV": 4.06, "below_conduction_band_eV": 2.27}, {"charges": "-1/-2", "above_valence_band_eV": 4.76, "below_conduction_band_eV": 1.56}]}, "structure": {"cell": {"a": 8.707, "c": 24.529}, "sites": [["Rb", "6b", 0, 0, 0], ["Zr", "12c", 0, 0, 0.1511], ["P", "18e", 0.2848, 0, 0.25], ["O", "36f", 0.0262, 0.2017, 0.9004], ["O", "36f", 0.0548, 0.2143, 0.2009]], "relaxed_in": "r²SCAN", "starting_structure": "a calculated one from the Materials Cloud three-dimensional crystals database, as copied in the data set Massive Atomic Diversity"}, "ground_state": {"method": "r²SCAN", "program": "our DFT code", "energy_above_hull_meV_per_atom": 0, "magnetic_order": "none"}, "notes_on_the_results": {"notes": ["Charges from +4 to −2 were calculated, in a supercell of 108 atoms whose images lie 9.6 Å apart. There, at one mean-value k-point, away from Γ, VASP relaxed 24 defect structures with PBEsol, and then, with r²SCAN, the best at each charge that the defect held. A relaxation stops, often at its first step in the second functional, once it is predicted to gain under 4 meV more in the first or 8 meV in the second, and that gain is counted. One that runs out of steps may have up to 50 meV left. The size correction (after Kumagai and Oba) uses a static permittivity of 9.5 to 9.7 by axis. Of two sites it is on the one that is lowest at a charge of −2, by 0.16 eV in PBEsol. Its other charges were started only there, and on another site its levels may differ.", "VASP then ran HSE06 on seven of the defect's structures and on the perfect cell, with the atoms held. Those are the states that were stable in r²SCAN or might become so, and the hybrid hasn't tested any other charge. The valence-band top is the perfect cell's highest level, moved by r²SCAN's step from its k-point to the true top, and the gap of 6.3 eV is HSE06's by our DFT code.", "As the Fermi level rises through the gap, the defect's charge goes from +4 to +2, then 0, then −1, then −2. (+4/+2) lies 1.52 eV above the valence-band top and 4.81 eV below the conduction-band bottom. It takes more than one electron at once (negative U), and there the charge +3 lies 0.45 eV higher. (+2/0) lies 2.55 eV above the valence-band top and 3.78 eV below the conduction-band bottom. It takes more than one electron at once (negative U), and there the charge +1 lies 0.54 eV higher. (0/−1) lies 4.06 eV above the valence-band top and 2.27 eV below the conduction-band bottom. (−1/−2) lies 4.76 eV above the valence-band top and 1.56 eV below the conduction-band bottom.", "Counting from the valence-band top, the study from r²SCAN's energies, in the same gap, has (+4/+2) at 1.46 eV; (+2/0) at 2.50 eV; (0/−1) at 4.01 eV; (−1/−2) at 4.72 eV.", "At a charge of −2, it has 1 P at 1.61 Å and 1 Zr at 1.98 Å, where O had 1 P at 1.53 Å and 1 Zr at 2.08 Å, and lies 0.3 Å off the site. At a charge of −1, with one unpaired electron and 74% of the atoms' spin on one C, it has 1 P at 1.67 Å and 1 Zr at 2.09 Å, where O had 1 P at 1.53 Å and 1 Zr at 2.08 Å. At a charge of 0, with two unpaired electrons and 77% of the atoms' spin on one C, it has 1 P at 1.71 Å and 1 Zr at 2.21 Å, where O had 1 P at 1.53 Å and 1 Zr at 2.08 Å. At a charge of +2, it has 1 O at 1.13 Å, where O had 1 P at 1.53 Å and 1 Zr at 2.08 Å (of which 1 Zr is now 2.56 Å away and 1 P is now 3.07 Å away), and lies 0.6 Å off the site, and one P atom has moved 1.9 Å away from the defect's site. At a charge of +4, it has 2 O at 1.20 to 1.41 Å, where O had 1 P at 1.53 Å and 1 Zr at 2.08 Å (of which 1 Zr is now 3.34 Å away and 1 P is now 1.86 Å away), and lies 1.5 Å off the site, and one O atom has moved 1.6 Å off its site.", "No charge more positive than +4 was calculated, though it may reach one, so a level may be missing. Each charge's spin was chosen at a k-point that splits degenerate levels, and in PBEsol unless another came close there, so a higher one may be the true one. Only the nearest neighbours are listed, so longer bonds may be left out.", "HSE06 often makes so wide a gap too narrow, by a few tenths of an eV or, in the widest, by over 2 eV, so levels may lie further from one edge or both than is given, and one just inside the true gap may be missed."], "on_the_method": {"known_error": "Only two deep acceptors' levels were checked, which were 0.06 and 0.13 eV deeper than measured."}}, "run_times": {"this_property": ["Our DFT code, r²SCAN single point (36 atoms, 25 k-points): 17 s on 4 vCPUs (Intel Xeon).", "Our DFT code, HSE06 single point with band energies (36 atoms, 16 k-points, bands at 2 k-points): 89 s on 16 vCPUs (AMD EPYC).", "Our DFT code, r²SCAN single point with band energies (36 atoms, 50 k-points, bands at 4 k-points): 13 s on 16 vCPUs (Intel Xeon).", "Our DFT code, r²SCAN DFPT Γ-point phonons, permittivity and Born charges with their ground state (36 atoms, 25 k-points, further k-points of its own for the field's response): 81 s on 16 vCPUs (AMD EPYC).", "pydefect, finite-size charge corrections, 33 runs: 2 to 4 s each on 4 vCPUs, summing to 90 s.", "Its runs, timed or not, include those on the perfect crystal, and the semilocal search for the defect's structures."]}}